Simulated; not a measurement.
{"formula": "KLi6RuO6", "space_group": "R-3m", "property": "magnetic ground state among collinear orders", "method": {"name": "r²SCAN", "program": "dft", "known_error": "On insulators without a U in our tests, it told rightly whether a magnet has a net moment or is an antiferromagnet in 124 of 135, missed measured ordered moments by 0.4 μB on average, and gave an order to 9 of 22 that really have none. Its competing phases and elements may have used any of our builds. Put on one zero, their energies agreed within 0.13 meV per atom in nine of ten, but about one magnetic run in fifty ended in another state."}, "notes": ["The moments are spins alone, and a site's is that within a sphere whose radius is about 0.4 of its atom's shortest bond. That holds only a third to three quarters of a 4d or 5d ion's spin."], "caution": "Some of these results are doubtful; see the notes after them.", "structure": {"cell": {"a": 8.136, "c": 7.091}, "sites": [["K", "3a", 0, 0, 0], ["Li", "18g", 0.3395, 0, 0.5], ["Ru", "3b", 0, 0, 0.5], ["O", "18h", 0.1172, 0.8828, 0.6555]], "relaxed_in": "r²SCAN", "starting_structure": "a calculated one from the Open Quantum Materials Database"}, "values": {"magnetic_order": "antiferromagnetic", "kind_of_order_is_decided_in_this_method": true, "net_moment_μB_per_formula_unit": 0.0, "site_moments_μB": {"Ru": [1.69, -1.69], "O": [0.1, -0.1]}, "list_of_orders": [{"order": "the ground state's order (spins opposed in all of the Ru–Ru pairs at 5.26 Å)", "energy_meV_per_magnetic_atom": -11.3}, {"order": "spins opposed in 2/3 of the Ru–Ru pairs at 5.26 Å", "energy_meV_per_magnetic_atom": -6.9}, {"order": "spins opposed in half of the Ru–Ru pairs at 5.26 Å", "energy_meV_per_magnetic_atom": -4.7}, {"order": "spins opposed in 1/3 of the Ru–Ru pairs at 5.26 Å", "energy_meV_per_magnetic_atom": -3.3}, {"order": "parallel spins", "energy_meV_per_magnetic_atom": 0}]}, "ground_state": {"method": "r²SCAN", "program": "dft", "energy_above_hull_meV_per_atom": 0}, "notes_on_the_results": {"notes": ["By their coarse meshes of k-points, the list's energies can be several meV off.", "Spins are opposed in all of the Ru–Ru pairs at 5.26 Å and in none at 6.66 Å. The spins form alternating (001) layers, 2.4 Å apart.", "This is the lowest state found from six collinear starts. The list's distances and energies, per Ru, are from rougher runs with fewer k-points, on the structure relaxed from parallel spins. With the full k-points, and relaxed only where that promised a gain, this state lies 11.3 meV per Ru below parallel spins. Relaxing this order promised next to no gain, so its structure is the one to which the parallel start relaxed. The list leaves out the state without moments, which lies at +1328.", "Without a U, the gap in r²SCAN of a compound with moments on an open d shell can be several times too narrow.", "The ground state leaves out spin–orbit coupling, which is strong on Ru, and can change or remove the moments, and with them the order and any gap."]}}